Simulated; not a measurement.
{"formula": "GaAlS3", "space_group": "Cmc2_1", "property": "band gap", "method": {"name": "HSE06, without phonons or spin–orbit coupling, but for the values that name the coupling", "program": "dft", "known_error": "In our tests on 150 semiconductors to which it gave 1 to 4 eV, HSE06 missed the measured gap by 0.3 eV on average, and was up to about 1 eV too narrow in ionic ones."}, "notes": ["HSE06's band edges were sought on its k-mesh, at points where the ground state's bands lie at or near their edges, and where its own levels pointed to a narrower gap. So a place that symmetry doesn't fix is usually taken from those bands, and is only rough.", "Coordinates of k are in the reciprocal axes of the conventional cell."], "caution": "The crystal's structure or ground state is in some doubt; see the notes after the results.", "values": {"band_gap_eV": 3.5, "gap_type": "indirect", "valence_top_at": "near k = (0.05, 0, 0)", "conduction_bottom_at": "near k = (0, 1, 0.28)", "least_direct_gap_eV": 3.65, "least_direct_gap_at": "Γ", "band_gap_with_spin_orbit_eV": 3.5}, "structure": {"cell": {"a": 3.599, "b": 18.502, "c": 5.874}, "sites": [["Ga", "4a", 0, 0.1181, 0], ["Al", "4a", 0, 0.3294, 0.0599], ["S", "4a", 0, 0.1112, 0.3766], ["S", "4a", 0, 0.2263, 0.7971], ["S", "4a", 0, 0.4322, 0.3275]], "relaxed_in": "r²SCAN+rVV10", "starting_structure": "a calculated one from the Alexandria database"}, "ground_state": {"method": "r²SCAN+rVV10", "program": "dft", "energy_above_hull_meV_per_atom": 5, "band_gap_eV": 2.9, "magnetic_order": "none"}, "notes_on_the_results": {"notes": ["Spin–orbit coupling doesn't change the gap in r²SCAN on this structure, and so is taken not to change HSE06's.", "The remaining notes are on the crystal's structure and ground state.", "The crystal lies 5 meV per atom above another structure of this formula, one built by analogy with a form of GaCrSe₃, in space group Pnma."]}, "run_times": {"this_property": ["HSE06 single point with band energies (10 atoms, 80 k-points, bands at 5 k-points): 30 s on 16 vCPUs (AMD EPYC).", "r²SCAN single point, 2 runs (10 atoms): 10 s (60 k-points) and 17 s (240 k-points) on 4 vCPUs (AMD EPYC).", "r²SCAN single point with band energies, 3 runs (10 atoms, 60 k-points): from 10 s (bands at 13 k-points) to 18 s (bands at 63 k-points) on 4 vCPUs (AMD EPYC), summing to 38 s.", "r²SCAN+SOC single point with band energies (10 atoms, 60 k-points, with a search for the band edges over many further k-points): 20 s on 16 vCPUs (AMD EPYC).", "Together these used 18 vCPU-minutes.", "Of these, the runs added for a study of the band edges with spin–orbit coupling (methods run: r²SCAN, r²SCAN+SOC) used 9.7 vCPU-minutes.", "A calculation may also rest on runs that weren't added for it."]}}